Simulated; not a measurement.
{"property": "capture of carriers at a defect's level", "host": "rock-salt MgO", "formula": "MgO", "space_group": "Fm-3m", "defect": "Ge on a site of Mg", "symbol": "Ge_Mg", "level": "(+1/0)", "series": ["Capture at the levels of Ge_Mg in rock-salt MgO", "Capture at the (+1/0) level of Ge_Mg in rock-salt MgO, alone and with a neighbouring defect", "Capture at the (+1/0) level of defects on a site of Mg in rock-salt MgO", "Capture at the (+1/0) level of Ge on a cation's site, in several hosts"], "method": "Every value is calculated by DFT, and not measured, in our plane-wave PAW DFT code. Each is under its method's name: the screened hybrid HSE06; DD-r²SCAN, which is r²SCAN with a share of 1/ε∞ = 0.333 of unscreened exact exchange; the middle-range hybrid HISS; or plain r²SCAN, whose gap is too narrow. The cell has 160 sites, on r²SCAN's lattice, with one mean-value k-point and smooth cutoffs centred on 510 eV (HSE06 and HISS) and 540 eV (DD-r²SCAN and r²SCAN). Each charge's start came from a search of many sites, shapes and spins in r²SCAN and HSE06. HSE06 relaxed those starts. To find two states that a downhill path joins, one charge's structure is then given the other charge and relaxed. Each method relaxed both states at those spins, and followed each along the line through the minima, with closed shells kept unpolarised. Lower electronic states were searched for at both minima's structures, and not at the other points. The points take a looser SCF tolerance than the default, which moved a test's energy by under 0.2 meV. Where the carrier leaves its orbital on the defect, the difference of the two curves is extended as a straight line. Levels have Kumagai and Oba's correction (Phys. Rev. B 89, 195205), and count from that method's own band edges. The ions beyond the cell are added, as a second vibration that a point charge displaces, to the relaxation energies, Huang–Rhys factors, light, barriers and cross-sections. Cross-sections follow Alkauskas, Yan and Van de Walle (Phys. Rev. B 90, 075202), on each method's anharmonic curves. All take HSE06's electron–phonon coupling with the bands within 26 meV of the edge, uncorrected for the cell's charge, and a point charge's Sommerfeld factor at HSE06's harmonic mean mass. That analysis is by our own code. There is no spin–orbit coupling, dispersion term, vibrational entropy or narrowing of the gap by vibrations.", "lab_check": {"result": "This kind missed most of the marks that were set before it was compared with measurements. Only its levels passed. The figures are HSE06's, mostly for Si, Ge and GaN, and no gate oxide or silicon nitride was checked.", "levels": "Passed in HSE06 and DD-r²SCAN, and missed in the other two. 55 of 57 were found, and missed by 0.13 eV on average (10% of the gap), and by up to 0.67. DD-r²SCAN's missed by 0.13, HISS's by 0.18 and r²SCAN's by 0.28. Differences within a host missed by 0.14 eV, which is 90% of their mean size, though those over 0.2 eV had the right sign in 93% of pairs. The only three in oxides (Ga₂O₃ and ZnO) were all about 0.4 eV too shallow (34 to 71% of their depth). HSE06's gaps of GaN and AlN are 8% too narrow, and the other hybrids' 5 to 16% too wide. Oxides' gaps may be further off.", "relaxation_energies": "Missed. 20 were too large by 0.17 eV on average (53% of the measured mean), as an offset and not a factor, and the other hybrids' were larger still. In GaN about 0.07 eV of that comes from how the measured ones are defined. Changes within a host were good to 28%, and those over 0.1 eV had the right sign in 96% of pairs. Ten phonon energies were 37% too low, largely as they leave out the ions beyond the cell.", "light": "Missed. All 16 energies were too low, by 0.45 eV on average (17%; DD-r²SCAN's missed by 12% and HISS's by 11%) and by up to 1.3 in ZnO, though changes over 0.2 eV within a host all had the right sign. Ten widths in GaN were within 11% on average, but their order was unreliable.", "cross_sections": "Missed badly. 30 of 44 got a value. The 16 that release under three times their relaxation energy were off by a median factor of 10, and by up to 10⁵. The other 14 were off by a median factor of about 6,000, and by up to 10¹⁰ or more, nearly all too low, as were all 7 at attractive centres.", "barriers": "Missed. The cross-sections' own had a value for only 11, which missed by 0.02 eV on average, or as much as their size. Of the 16 classical barriers on the curves, 8 were under 0.1 eV, and the rest were 0.12 to 2.3 eV. So a high barrier or a small cross-section here doesn't show that the real capture is slow."}, "known_error": "A random sample, of 69 levels of 25 defects, was repeated in HSE06 in a cell about twice as large, at one k-point. In gaps over 2 eV the levels moved by 0.3% of the gap on average, the relaxation energies by 1.5% of their mean and the barriers by 5% of theirs. In narrower gaps those were 1.3%, 7% and 27%, the last mostly in a few cases. Cross-sections typically moved under twofold, but at worst by over 10⁵ (in Ge). By the later, fuller set of those repeats, about one in nine distances between the minima, and one in seven Huang–Rhys factors, moved by 10% or more. Searching 26 crossings in all coordinates changed their barriers by about 20% of their mean, and lowered 5 by over 0.1 eV. In a small cell, VASP's HSE06 repeated 172 sums of the two relaxation energies to 0.3% of their mean in the wider gaps, and to 0.5% in the narrower. In one more it ended in another electronic state, and was 55% higher. A barrier that rests on an extended curve is rough. Searching 47 defects again, with three times the random moves, found a state that was over 0.1 eV lower at 5 of their 154 stable charges (3%), all in oxides.", "definitions": "Q is the mass-weighted distance along the straight line from the higher charge's minimum (x = 0) to the lower's (x = 1). A charge's relaxation energy is its energy at the other's structure above its own minimum. Its phonon energy is from the cell's curvature along Q about that minimum, and its Huang–Rhys factor counts the phonons in its relaxation. A barrier on the curves is the least classical energy at which the two states meet, with the carrier at its band's edge. Tunnelling or a crossing off the line can make a real activation energy far lower, and a repulsive centre's field adds to it. Marcus's is (released − λ)²/4λ, for the mean relaxation energy λ, where the two are within twofold. A capture is inverted if it releases more than the final charge's relaxation energy. Light's energies are vertical ones, between the level and that band's edge. They're given where they lie in the gap and both charges keep the carrier on the defect, and don't show that it glows. A width is at half height, for a Gaussian. It takes one vibration along the line for all those in the cell, and so is narrower than they would give wherever soft and stiff ones both take part. A cross-section is for direct capture by many phonons alone, into one final structure, and is the coefficient over √(3kT/m), with the density-of-states mass. It leaves out capture through excited or hydrogen-like states, other vibrations, Auger capture and light, so a real one can be far larger. The carrier is taken to be in its band, though many oxides trap holes by themselves. A host's atom between the sites, with an empty site beside it, has sometimes just swung aside by about 1 Å, with its bonds whole. A small v is a vacancy.", "notes_with_values_in_HSE06_unless_they_name_another_method": ["Some of these results are doubtful; see the notes after them."], "band_gap_eV": {"HSE06": 6.54, "DD-r²SCAN": 8.62, "HISS": 7.81, "r²SCAN": 5.69}, "level_above_valence_band_eV": {"HSE06": 3.67, "DD-r²SCAN": 4.92, "HISS": 4.33, "r²SCAN": 2.92}, "distance_between_the_minima_u½Å": {"HSE06": 1.4, "DD-r²SCAN": 1.92, "HISS": 1.67, "r²SCAN": 1.37}, "longest_move_of_an_atom_Å": {"HSE06": 0.13, "DD-r²SCAN": 0.21, "HISS": 0.19, "r²SCAN": 0.13}, "part_of_each_relaxation_energy_from_ions_beyond_the_cell_eV": 0.42, "states": [{"charge": 1, "net_spin_μB": 1, "structure_in_HSE06": "One Ge lies on a 6-fold site of Mg, with 6 O at 2.09 Å.", "relaxation_energy_eV": {"HSE06": 1.5, "DD-r²SCAN": 1.66, "HISS": 1.65, "r²SCAN": 1.43}, "phonon_energy_meV": {"HSE06": 69, "DD-r²SCAN": 59, "HISS": 64, "r²SCAN": 68}, "Huang_Rhys_factor": {"HSE06": 20.0, "DD-r²SCAN": 26.0, "HISS": 24.0, "r²SCAN": 20.0}}, {"charge": 0, "net_spin_μB": 0, "structure_in_HSE06": "One Ge lies on a 6-fold site of Mg, with 6 O at 2.23 Å.", "relaxation_energy_eV": {"HSE06": 1.64, "DD-r²SCAN": 1.78, "HISS": 1.83, "r²SCAN": 1.56}, "phonon_energy_meV": {"HSE06": 73, "DD-r²SCAN": 56, "HISS": 65, "r²SCAN": 73}, "Huang_Rhys_factor": {"HSE06": 21.0, "DD-r²SCAN": 29.0, "HISS": 26.0, "r²SCAN": 20.0}}], "electron_capture": {"reaction": "Ge_Mg(+1) + e⁻ → Ge_Mg(0)", "centre": "attractive", "energy_released_eV": {"HSE06": 2.87, "DD-r²SCAN": 3.71, "HISS": 3.48, "r²SCAN": 2.77}, "barrier_rests_on_an_extended_curve_in": "HSE06 and r²SCAN", "Marcus's_barrier_eV": {"HSE06": 0.27, "DD-r²SCAN": 0.57, "HISS": 0.44, "r²SCAN": 0.27}, "emitted_light_eV": {"HSE06": 1.23, "DD-r²SCAN": 1.92, "HISS": 1.65, "r²SCAN": 1.21}, "its_width_at_0_K_eV": {"HSE06": 0.82, "DD-r²SCAN": 0.78, "HISS": 0.84, "r²SCAN": 0.8}, "absorbed_light_that_frees_the_carrier_eV": {"HSE06": 4.37, "DD-r²SCAN": 5.37, "HISS": 5.13, "r²SCAN": 4.2}, "doubts_on_the_cross_section": "An attractive centre often captures much faster through its hydrogen-like states.", "direct_multiphonon_cross_section_at_300_K_cm²": {"HSE06": 8.3e-15, "DD-r²SCAN": 1.3e-17, "HISS": 6e-16, "r²SCAN": 7.6e-15}, "its_range_among_the_hybrids_in_decades": 2.8, "in_HSE06": {"coupling_eV_per_u½Å": 0.23, "coupling_taken_at": "Ge_Mg(0)", "Sommerfeld_factor_at_300_K": 9.9, "coefficient_at_300_K_cm³_per_s": 1.6e-07, "cross_section_cm²": {"150 K": 1.1e-14, "450 K": 1e-14}, "its_activation_energy_near_300_K_eV": 0.0}}, "hole_capture": {"reaction": "Ge_Mg(0) + h⁺ → Ge_Mg(+1)", "centre": "neutral", "energy_released_eV": {"HSE06": 3.67, "DD-r²SCAN": 4.92, "HISS": 4.33, "r²SCAN": 2.92}, "Marcus's_barrier_eV": {"HSE06": 0.7, "DD-r²SCAN": 1.48, "HISS": 0.96, "r²SCAN": 0.34}, "emitted_light_eV": {"HSE06": 2.17, "DD-r²SCAN": 3.26, "HISS": 2.68, "r²SCAN": 1.49}, "its_width_at_0_K_eV": {"HSE06": 0.76, "DD-r²SCAN": 0.72, "HISS": 0.75, "r²SCAN": 0.73}, "absorbed_light_that_frees_the_carrier_eV": {"HSE06": 5.31, "DD-r²SCAN": 6.7, "HISS": 6.16, "r²SCAN": 4.48}, "doubts_on_the_cross_section": "The coupling along the line is very weak, as it is where symmetry forbids it, so other vibrations, or a band just past the edge, may carry the capture.", "direct_multiphonon_cross_section_at_300_K_cm²": {"HSE06": "under 1e-24", "DD-r²SCAN": "under 1e-24", "HISS": "under 1e-24", "r²SCAN": 4.2e-22}, "in_HSE06": {"coupling_eV_per_u½Å": 0.0005, "coupling_taken_at": "Ge_Mg(+1)", "Sommerfeld_factor_at_300_K": 1.0}}, "agreement_between_methods": {"the_level_lies": {"in the gap's upper half": "HSE06, DD-r²SCAN, HISS and r²SCAN"}, "the_lower_barrier_on_the_curves_is": {"the electron's": "HSE06, DD-r²SCAN, HISS and r²SCAN"}, "the_electron's_capture_is": {"inverted": "HSE06, DD-r²SCAN, HISS and r²SCAN"}, "the_hole's_capture_is": {"inverted": "HSE06, DD-r²SCAN, HISS and r²SCAN"}, "range_of_λ_among_the_hybrids_as_percent_of_its_mean": 10}, "atoms_in_HSE06": {"orbital_that_takes_the_carrier": "By Löwdin's projections at x = 0.5 and one k-point, which can make like atoms differ, it has 40% on Ge1 (mostly s), 8% on O6 (mostly p), 8% on O1 (mostly p), 8% on O5 (mostly p), 8% on O4 (mostly p) and 8% on O3 (mostly p), and 1% on the half of the atoms that is furthest from the defect.", "bonds_and_near_distances_that_change_most_Å_from_+1_to_0": ["O1–Ge1 2.091 → 2.226", "O5–Ge1 2.093 → 2.227", "O2–Ge1 2.092 → 2.226", "O4–Ge1 2.093 → 2.227", "O3–Ge1 2.093 → 2.226", "O6–Ge1 2.094 → 2.227"], "columns": "atom | place at x = 0, in Å from the defect's middle | move to x = 1, in Å | moments at x = 0 and 1, in μB | Bader charges likewise", "nearest_atoms": ["Ge1 | 0.00 0.00 0.00 | 0.00 0.00 0.00 | 0.32 0.00 | 1.84 1.29", "O1 | 0.00 0.00 -2.09 | 0.00 0.00 -0.13 | 0.09 0.00 | -1.62 -1.66", "O2 | 2.09 0.00 0.00 | 0.13 0.00 0.00 | 0.09 0.00 | -1.62 -1.66", "O3 | -2.09 0.00 0.00 | -0.13 0.00 0.00 | 0.09 0.00 | -1.62 -1.66", "O4 | 0.00 2.09 0.00 | 0.00 0.13 0.00 | 0.09 0.00 | -1.62 -1.66", "O5 | 0.00 -2.09 0.00 | 0.00 -0.13 0.00 | 0.09 0.00 | -1.62 -1.66", "O6 | 0.00 0.00 2.09 | 0.00 0.00 0.13 | 0.09 0.00 | -1.62 -1.66"]}, "curves_in_HSE06": {"columns": "x | Q in u½Å | the cell's energy in eV above its own minimum, of Ge_Mg(+1) | of Ge_Mg(0). Brackets mark a point that the curve leaves out, as one charge's electrons are changing their state there or before it, and a dash one that wasn't obtained.", "points": ["-1.84 | -2.58 | 2.498 | –", "-1.15 | -1.61 | 1.304 | (4.105)", "-0.73 | -1.03 | 0.589 | (3.167)", "-0.36 | -0.50 | 0.142 | 2.139", "0.00 | 0.00 | 0.000 | 1.217", "0.25 | 0.35 | 0.070 | 0.696", "0.50 | 0.70 | 0.275 | 0.313", "0.75 | 1.05 | 0.613 | 0.079", "1.00 | 1.40 | 1.081 | 0.000", "1.33 | 1.87 | 1.906 | 0.142", "1.69 | 2.36 | 3.018 | 0.602", "2.04 | 2.86 | 4.403 | 1.405", "2.41 | 3.38 | 6.116 | 2.608"]}, "host_crystal": {"primitive_cell_Å": ["2.1019 -2.1019 0.0000", "-2.1019 0.0000 -2.1019", "2.1019 2.1019 0.0000"], "supercell_matrix": [[1, 4, 5], [-1, -2, 3], [3, -2, -1]], "nearest_image_Å": 12.6, "means_over_directions_in_r²SCAN": {"optical_permittivity": 3.01, "static_permittivity": 9.8, "mean_longitudinal_optical_phonon_meV": 89}, "masses_of_one_band_and_valley_in_HSE06": {"electron": {"density_of_states": 0.36, "harmonic_mean": 0.36}, "hole": {"density_of_states": 2.3, "harmonic_mean": 0.86}}}, "notes_on_the_results": {"notes_with_values_in_HSE06_unless_they_name_another_method": ["Ge_Mg(+1) is never the lowest charge (a negative U), by at least 0.42 eV: +2 and 0 are equal at 4.09 eV from the valence band's edge."]}, "run_times": ["HSE06 relaxation and search for lower electronic states in our DFT code, 3 runs (160 atoms): 19 to 29 s each on one H100.", "HSE06 in our DFT code: both charges' relaxations, the points of both curves, and the searches for lower electronic states (160 atoms): 172 s on one H100.", "HSE06 relaxation of the perfect supercell, and band edges in the primitive cell, in our DFT code (160 atoms): 14 s on one H200.", "HSE06 electron–phonon couplings with the band edges in our DFT code (160 atoms): 119 s on one H100.", "DD-r²SCAN in our DFT code: both charges' relaxations, the points of both curves, and the searches for lower electronic states (160 atoms): 294 s on one H100.", "DD-r²SCAN relaxation of the perfect supercell, and band edges in the primitive cell, in our DFT code (160 atoms): 20 s on one H200.", "HISS in our DFT code: both charges' relaxations, the points of both curves, and the searches for lower electronic states (160 atoms): 218 s on one H100.", "HISS relaxation of the perfect supercell, and band edges in the primitive cell, in our DFT code (160 atoms): 35 s on one H200.", "r²SCAN in our DFT code: both charges' relaxations, the points of both curves, and the searches for lower electronic states (160 atoms): 616 s on 32 vCPUs (AMD EPYC 9755).", "r²SCAN relaxation of the perfect supercell, and band edges in the primitive cell, in our DFT code (160 atoms): 13 s on 32 vCPUs (AMD EPYC)."]}